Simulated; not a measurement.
{"formula": "Cs3Sn2GeBr9", "space_group": "P-3m1", "property": "relaxed structure and formation energy", "method": {"name": "r²SCAN+rVV10", "program": "dft"}, "notes": ["A learned potential took the relaxation's first steps, and DFT finished it. No distortion of lower symmetry was looked for, except any that an order of spins or orbitals brings, so the crystal may be unstable against one.", "The values with spin–orbit coupling rest on a further run, with no atom moved. All the others leave it out.", "The hull is built from a list of measured and predicted phases of these elements, in the same method. Most of those were relaxed by a learned potential and then loosely by DFT, which in a few left the potential's cell as it was.", "A label such as Cs1 counts that element's sites, in the structure's order.", "Our list of phases has no other structure of this formula, so none was compared.", "Its two gaps alone don't show whether spin–orbit coupling has inverted the bands.", "With spin–orbit coupling a gap in r²SCAN+rVV10 is usually too narrow, unless the bands are inverted, so it needn't be nearer the real one than the gap without."], "caution": "Some of these results are doubtful; see the notes after them.", "structure": {"cell": {"a": 8.024, "c": 9.83}, "sites": [["Cs", "1a", 0, 0, 0], ["Cs", "2d", "1/3", "2/3", 0.3359], ["Sn", "2d", "1/3", "2/3", 0.8261], ["Ge", "1b", 0, 0, 0.5], ["Br", "3e", 0.5, 0, 0], ["Br", "6i", 0.1617, 0.8383, 0.6609]], "relaxed_in": "r²SCAN+rVV10", "before_relaxation": {"source": "a calculated one from the Alexandria database", "space_group": "P-3m1", "cell": {"a": 8.186, "c": 10.031}, "sites": [["Cs", "1a", 0, 0, 0], ["Cs", "2d", "1/3", "2/3", 0.3374], ["Sn", "2d", "1/3", "2/3", 0.8265], ["Ge", "1b", 0, 0, 0.5], ["Br", "3e", 0.5, 0, 0], ["Br", "6i", 0.1617, 0.8383, 0.6608]]}}, "values": {"formation_energy_eV_per_atom": -1.313, "energy_above_hull_meV_per_atom": 15, "cohesive_energy_eV_per_atom": 3.09, "band_gap_eV": 0.47, "gap_is_direct": true, "least_direct_gap_eV": 0.47, "density_g_per_cm3": 4.33, "volume_Å3_per_atom": 36.54, "magnetic_order": "none", "formation_energy_with_spin_orbit_eV_per_atom": -1.306, "band_gap_with_spin_orbit_eV": 0.19, "least_direct_gap_with_spin_orbit_eV": 0.19, "dimensions_of_bonding": 3, "is_polar": false, "nearest_neighbours_Å": {"Ge–Br": 2.75, "Sn–Br": 2.88, "Cs–Br": 3.99}, "neighbours": {"Cs1": "12 Br (6 at 4.01 and 6 at 4.02 Å) [CsBr₁₂ cuboctahedron]", "Cs2": "12 Br (3 at 3.99, 6 at 4.01 and 3 at 4.03 Å) [CsBr₁₂ cuboctahedron]", "Sn": "6 Br (3 at 2.88 and 3 at 2.89 Å) [SnBr₆ octahedron]", "Ge": "6 Br at 2.75 Å [GeBr₆ octahedron]", "Br1": "2 Sn at 2.88 Å (180° apart) and 4 Cs (2 at 4.01 and 2 at 4.03 Å)", "Br2": "1 Ge at 2.75 Å, 1 Sn at 2.89 Å (Ge–Br–Sn 179°) and 4 Cs (1 at 3.99, 2 at 4.01 and 1 at 4.02 Å)"}, "lowest_mixture_of_other_formulas": [{"formula": "Cs2SnBr6", "space_group": "Fm-3m", "share_of_atoms": 0.6, "formation_energy_eV_per_atom": -1.459, "structure_is_from": "the Materials Project"}, {"formula": "CsSn2Br5", "space_group": "I4/mcm", "share_of_atoms": 0.229, "formation_energy_eV_per_atom": -1.18, "structure_is_from": "the Materials Project"}, {"formula": "Cs4SnBr6", "space_group": "R-3c", "share_of_atoms": 0.105, "formation_energy_eV_per_atom": -1.741, "structure_is_by_analogy": true}, {"formula": "Ge", "share_of_atoms": 0.067}], "energy_above_that_mixture_meV_per_atom": 15}, "notes_on_the_results": {"notes": ["With a gap as narrow as this crystal's, r²SCAN+rVV10 can put the wrong valley lowest, as it does in Ge.", "Through its 6 Br, Sn shares corners with 3 Sn (Sn–Br–Sn 180°) and 3 Ge. Through its 6 Br, Ge shares corners with 6 Sn. That count leaves out Cs.", "The formation energy is relative to bcc Cs, grey Sn, diamond Ge and solid Br₂.", "No moments survive from a start with parallel spins.", "The band gap is direct, at A.", "In r²SCAN+rVV10, a gap as narrow as this crystal's is often half the real one, or less."], "on_the_method": {"known_error": "On compounds with a large volume per atom in our tests, it missed measured formation enthalpies by 0.06 eV per atom and volumes by 1.7% on average. Its competing phases and elements may have used any of our builds. Put on one zero, their energies agreed within 0.13 meV per atom in nine of ten, but about one magnetic run in fifty ended in another state."}}, "run_times": {"relaxation_and_ground_state": ["The learned potential PET-MAD, first guess at the structure, which DFT may not use (15 atoms): 7 s on 4 vCPUs (AMD EPYC).", "r²SCAN+rVV10 single point, 2 runs (15 atoms, 18 k-points): 9 s and 15 s (spin-polarised) on 4 vCPUs (Intel Xeon).", "r²SCAN+rVV10 relaxation, 2 runs (15 atoms): 9 s (100 k-points, 3 steps) and 15 s (36 k-points, 6 steps) on 16 vCPUs (Intel Xeon).", "r²SCAN+rVV10 single point with band energies (15 atoms, 4×4×4 k-mesh, bands at 38 k-points): 12 s on 16 vCPUs (Intel Xeon).", "r²SCAN+rVV10 single point with band energies (15 atoms, 4×4×4 k-mesh, bands at 3 k-points): 27 s on 4 vCPUs (Intel Xeon).", "r²SCAN+rVV10+SOC single point with band energies, 2 runs (15 atoms, 18 k-points): 15 s (with a search for the band edges over many further k-points) and 20 s (bands at 7 k-points) on 16 vCPUs (Intel Xeon).", "Together these used 23 vCPU-minutes."]}}